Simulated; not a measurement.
{"formula": "Ca3In2As4", "space_group": "Pnnm", "property": "effective masses", "method": {"name": "r²SCAN+rVV10 without spin–orbit coupling or phonons, as the bare bands' conductivity masses, averaged over each edge's carriers at 300 K", "program": "The DFT code and BoltzTraP2 26.3.1", "known_error": "In our tests against HSE06 with spin–orbit coupling, r²SCAN's mean masses were 8% off for the electrons of 12 semiconductors and 13% off for the holes of nine, which were mostly too light."}, "notes": ["A carrier's mass is the harmonic mean over directions.", "The distance to the next band is the least at one k-point, among the states within 0.1 eV of the edge.", "A density-of-states mass gives the effective density of states at 300 K, and can lie under the conductivity mass where a band isn't parabolic.", "Spin–orbit coupling on its heavy atoms can change the masses markedly."], "caution": "The crystal's structure or ground state is in some doubt; see the notes after the results.", "structure": {"cell": {"a": 6.606, "b": 16.095, "c": 4.314}, "sites": [["Ca", "2a", 0, 0, 0], ["Ca", "4g", 0.2779, 0.1954, 0], ["In", "4g", 0.14, 0.4117, 0], ["As", "4g", 0.2289, 0.827, 0], ["As", "4g", 0.2576, 0.5708, 0]], "relaxed_in": "r²SCAN+rVV10", "starting_structure": "a calculated one from the Materials Project"}, "values": {"electron_mass_mₑ": 0.13, "electron_masses_by_direction_mₑ": {"along c": 0.11, "along a": 0.12, "along b": 0.15}, "electron_density_of_states_mass_mₑ": 0.11, "effective_density_of_conduction_states_at_300_K_per_cm3": 9.4e+17, "conduction_bottom_at": "Γ", "distance_to_the_next_conduction_band_eV": 0.15, "hole_mass_mₑ": 0.28, "hole_masses_by_direction_mₑ": {"along a": 0.13, "along b": 0.61, "along c": 0.73}, "hole_density_of_states_mass_mₑ": 0.35, "effective_density_of_valence_states_at_300_K_per_cm3": 5.3e+18, "valence_top_at": "Γ", "distance_to_the_next_valence_band_eV": 0.08}, "ground_state": {"method": "r²SCAN+rVV10", "program": "dft", "energy_above_hull_meV_per_atom": 0, "magnetic_order": "none"}, "notes_on_the_results": {"notes": ["The remaining notes are on the crystal's structure and ground state.", "Learned potentials relaxed some other structures of this formula and put them higher, and DFT didn't calculate them, so one may still be lower.", "At its size, the gap in r²SCAN+rVV10 is typically 20 to 40% too narrow, by our tests, and can be under half the real one."]}, "run_times": {"this_property": ["r²SCAN+rVV10 single point with band energies, 6 runs (18 atoms, 48 k-points): from 14 s (bands at 32 k-points) to 31 s (bands at 320 k-points) on 16 vCPUs (AMD EPYC), summing to 2.5 min.", "BoltzTraP2, band interpolation and Boltzmann transport (18 atoms, 6 bands, 410 irreducible k-points): 9 s on 4 vCPUs (AMD EPYC).", "Together these used 41 vCPU-minutes."]}}